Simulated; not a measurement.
{"formula": "AgSbS2", "space_group": "C2/c", "property": "dielectric response", "method": {"name": "r²SCAN perturbation theory, at 0 K", "program": "dft", "known_error": "In our tests against measurements, in r²SCAN, electronic permittivities over 5, in transition metals' compounds, were typically 16% too high (12 crystals), and static ones under 20 in those compounds were 13% off (10, mostly measured at room temperature)."}, "notes": ["The indices and the reflectance, at normal incidence, hold well below the gap and above the vibrations, and the polarisability is by Clausius and Mossotti's relation. A single permittivity is a mean over directions, and the single index and the reflectance follow from the mean electronic permittivity. The principal indices are listed lowest first, and the birefringence is their spread.", "Tensors have x along a and y in the plane of a and b, and a Born tensor is that of the atom at its site's listed position, with a row for each direction of the field. An element's sites are numbered in the structure's order.", "The listed frequencies are harmonic, at Γ and transverse, with each degenerate set given once. Stability away from Γ wasn't calculated.", "The values leave out spin–orbit coupling.", "The remaining notes are on the crystal's structure and ground state.", "r²SCAN puts Cu's and Ag's filled d levels too high, so such a compound's gap is typically 0.6 to 1.1 eV too narrow, and can close."], "caution": "Some of these results are doubtful; see the notes after them.", "values": {"static_permittivity": 14.8, "electronic_permittivity": 8.28, "ionic_permittivity": 6.5, "refractive_index": 2.88, "principal_refractive_indices": [2.756, 2.779, 3.085], "birefringence": 0.329, "reflectance_below_the_gap": 0.234, "electronic_polarisability_Å3_per_formula_unit": 16.4, "static_permittivity_tensor": [[11.1, 0, -0.4], [0, 12.5, 0], [-0.4, 0, 20.7]], "electronic_permittivity_tensor": [[7.6, 0, 0.04], [0, 7.72, 0], [0.04, 0, 9.52]], "born_charges_e": [{"site": "Ag1", "mean": 0.82, "tensor": [[0.82, -0.23, 0.18], [-0.31, 0.57, 0.03], [-0.02, 0.17, 1.08]]}, {"site": "Ag2", "mean": 1.11, "tensor": [[1.33, 0, 0.19], [0, 1.01, 0], [0.21, 0, 1.01]]}, {"site": "Sb", "mean": 3.1, "tensor": [[2.47, 0.03, -0.43], [-0.47, 3.13, -1.06], [-0.57, -0.76, 3.7]]}, {"site": "S1", "mean": -2.01, "tensor": [[-2.08, 0.59, 0.07], [0.42, -1.78, -0.26], [0.31, -0.74, -2.18]]}, {"site": "S2", "mean": -2.06, "tensor": [[-1.46, -0.2, 0.18], [0.12, -2.14, 1.1], [0.16, 0.81, -2.56]]}], "infrared_active_frequencies_cm-1": [32, 41, 44, 45, 49, 57, 69, 69, 96, 97, 105, 112, 174, 186, 193, 201, 257, 271, 278, 278, 296, 300, 321, 325], "permittivity_that_each_adds": [0.82, 0.03, 0.05, 0.42, 0.07, 0.62, 0.27, 0.0, 0.29, 0.06, 0.17, 0.06, 1.39, 0.0, 0.47, 0.15, 0.5, 0.2, 0.0, 0.64, 0.08, 0.07, 0.03, 0.1], "other_optical_frequencies_cm-1": [29, 31, 52, 60, 61, 69, 80, 104, 115, 172, 178, 190, 193, 255, 258, 268, 277, 281, 305, 312, 317], "highest_polar_longitudinal_frequency_cm-1": 336}, "measured": ["Measured: size of the birefringence 0.45 (miargyrite, at 589 nm)."], "structure": {"cell": {"a": 12.797, "b": 4.626, "c": 13.273, "beta": 98.65}, "sites": [["Ag", "4a", 0, 0, 0], ["Ag", "4e", 0, 0.4914, 0.25], ["Sb", "8f", 0.2452, 0.0246, 0.8723], ["S", "8f", 0.1088, 0.3074, 0.4142], ["S", "8f", 0.1439, 0.1524, 0.699]], "relaxed_in": "r²SCAN", "starting_structure": "a calculated one from the Materials Project"}, "ground_state": {"method": "r²SCAN", "program": "dft", "energy_above_hull_meV_per_atom": 0, "magnetic_order": "none"}, "notes_on_the_results": {"notes": ["The k-mesh may be coarse for the vibrations. It wasn't refined further, since a small error in their forces would change the static permittivity by under 4%.", "Of the 6.50 that the ions add to the mean permittivity, 1.39 comes from the vibration at 174 cm⁻¹ (kinetic energy 71% S and 20% Ag), 0.82 from that at 32 cm⁻¹ (82% Ag) and 0.64 from that at 278 cm⁻¹ (83% S and 15% Sb). The polar vibrations' mean frequency, weighted by what each adds and taken over inverse squares, is 67 cm⁻¹.", "The lowest optical vibration's kinetic energy is 55% Ag, 29% Sb and 15% S, and the highest one's 84% S.", "The structure's symmetry forbids piezoelectricity.", "The remaining notes are on the crystal's structure and ground state.", "The crystal's relaxation began in space group Cc with 16 atoms in the primitive cell, and ended within 0.03 Å of the higher symmetry of space group C2/c.", "Learned potentials relaxed some other structures of this formula and put them higher, and DFT didn't calculate them, so one may still be lower."]}, "run_times": {"this_property": ["r²SCAN DFPT Γ-point phonons, permittivity and Born charges with their ground state (16 atoms, 40 k-points, further k-points of its own for the field's response): 2.1 min on 16 vCPUs (AMD EPYC)."]}}